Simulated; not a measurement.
{"formula": "YAl2", "space_group": "Fd-3m", "property": "relaxed structure and ground state", "method": {"name": "RPBE", "program": "dft", "in_general": "The crystal is relaxed with density functional theory in a plane-wave PAW code, using RPBE, a GGA functional, with spin. DFT starts from a learned potential's guess (PET-MAD or PET-OMat) where that lies near the starting structure, and from the starting structure too where the guess goes far. A few collinear magnetic orders are tried wherever a moment survives, and the relaxation keeps the starting symmetry unless such an order lowers it. All this is at 0 K, for perfectly ordered crystals, without zero-point energy, spin–orbit coupling, a Hubbard U or long-range dispersion forces."}, "structure": {"origin_choice": 2, "cell": {"a": 7.937}, "sites": [["Y", "8a", 0.125, 0.125, 0.125], ["Al", "16d", 0.5, 0.5, 0.5]], "relaxed_in": "RPBE", "starting_structure": "a calculated one from the Materials Project", "before_relaxation": {"space_group": "Fd-3m", "origin_choice": 2, "cell": {"a": 7.849}, "sites": [["Y", "8a", 0.125, 0.125, 0.125], ["Al", "16d", 0.5, 0.5, 0.5]]}}, "values": {"volume_Å3_per_atom": 20.84, "density_g_per_cm3": 3.8, "formation_energy_eV_per_atom": -0.527, "band_gap_eV": 0.0, "magnetic_order": "none"}, "notes_on_the_results": {"notes": ["Relaxed YAl₂: space group Fd-3m, 6 atoms in the primitive cell, 20.84 Å³ per atom, 3.80 g/cm³", "Neighbours: Y has 12 Al at 3.29 Å and 4 Y at 3.44 Å. Al has 6 Al at 2.81 Å and 6 Y at 3.29 Å [icosahedron].", "Formation energy: −0.527 eV per atom, from hcp Y (space group P6_3/mmc) and fcc Al (space group Fm-3m).", "Magnetism: no moments. No lower state came from starting with parallel or opposed spins.", "Band gap (RPBE): none, so it is a metal. The density of states at the Fermi level, averaged over about 0.1 eV, is 0.66 per eV per atom."]}, "run_times": {"this_calculation": ["RPBE single point, 12 runs: from 5 s (6 atoms, 7×7×7 k-mesh, light settings) to 59 s (12 atoms, 256 k-points, spin-polarised, light settings) on 4 vCPUs (Intel Xeon), summing to 2.7 min.", "RPBE relaxation (6 atoms, 7×7×7 k-mesh, 4 steps): 7 s on 4 vCPUs (Intel Xeon).", "RPBE single point with band energies (6 atoms, 7×7×7 k-mesh, bands at 72 k-points): 9 s on 4 vCPUs (Intel Xeon).", "Together these used 12 vCPU-minutes."]}}